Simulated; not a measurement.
{"formula": "Mn2RhIr", "space_group": "I4/mmm", "property": "magnetic ground state among collinear orders", "method": {"name": "r²SCAN", "program": "dft", "known_error": "On metals of V to Ni other than oxides and halides in our tests, it told rightly whether a magnet has a net moment or is an antiferromagnet in 82 of 96, made strong magnets' net moments 14% too large on average, and gave moments to 13 of 22 that have no magnetic order. Its competing phases and elements may have used any of our builds. Put on one zero, their energies agreed within 0.13 meV per atom in nine of ten, but about one magnetic run in fifty ended in another state."}, "notes": ["The moments are spins alone, and a site's is that within a sphere whose radius is about 0.4 of its atom's shortest bond.", "The values with spin–orbit coupling rest on a further run, with no atom moved and the spins started along c. All the others leave it out.", "Plain r²SCAN's moments in the antiferromagnetic metals that we tested were about right where the measured ones are large, but 1 to 2 μB too high where those are about 2 μB or less. Plain r²SCAN also gives moments, small or large, to many metals that have no magnetic order.", "r²SCAN's large moments on Mn made several metals' volumes over 5% too large in our tests."], "caution": "Some of these results are doubtful; see the notes after them.", "structure": {"cell": {"a": 3.889, "c": 7.168}, "sites": [["Mn", "4d", 0, 0.5, 0.25], ["Rh", "2a", 0, 0, 0], ["Ir", "2b", 0, 0, 0.5]], "relaxed_in": "r²SCAN", "starting_structure": "a calculated one from the Materials Project"}, "values": {"magnetic_order": "antiferromagnetic", "kind_of_order_is_decided_in_this_method": true, "net_moment_μB_per_formula_unit": 0.0, "site_moments_μB": {"Mn": [3.53, -3.53]}, "with_spin_orbit": {"sizes_of_spin_moments_μB": {"Mn": 3.52}}, "without_it_on_the_same_k_points": {"sizes_of_spin_moments_μB": {"Mn": 3.53}}, "list_of_orders": [{"order": "spins opposed in half of the Mn–Mn pairs at 3.02 Å", "energy_meV_per_magnetic_atom": -16.1}, {"order": "parallel spins", "energy_meV_per_magnetic_atom": 0}, {"order": "the ground state's order (spins opposed in 2/3 of the Mn–Mn pairs at 3.02 Å)", "energy_meV_per_magnetic_atom": 71}, {"order": "spins opposed in 1/3 of the Mn–Mn pairs at 3.02 Å", "energy_meV_per_magnetic_atom": 144}, {"order": "spins opposed in all of the Mn–Mn pairs at 3.02 Å", "energy_meV_per_magnetic_atom": 176}]}, "ground_state": {"method": "r²SCAN", "program": "dft", "energy_above_hull_meV_per_atom": 4}, "notes_on_the_results": {"notes": ["By their coarse meshes of k-points, the list's energies can be several meV off.", "The crystal's relaxation began in space group Fm-3m with 4 atoms in the primitive cell, and didn't keep that symmetry.", "Spins are opposed in all of the Mn–Mn pairs at 2.75 Å and in none at 3.58 Å. The spins form alternating (100) layers, 1.9 Å apart. In the usual cubic axes of the undistorted crystal, they are (110) layers.", "This is the lowest state found from seven collinear starts. The list's distances and energies, per Mn, are from rougher runs with fewer k-points, on the structure relaxed from parallel spins. With the two compared states relaxed and with the full k-points, this state lies 74 meV per Mn below parallel spins. The order that is lowest in the list was relaxed too, and ended clearly higher. The list leaves out further states, from +16.9 up.", "This order ends lower than in the list, after a relaxation that strains the crystal by up to 17.0%."]}}